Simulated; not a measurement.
{"formula": "Al", "space_group": "P6_3/mmc", "property": "dilute substitutional solute", "of": {"solute": "Cr"}, "method": {"name": "r²SCAN supercell, relaxed in a fixed cell and corrected for its strain", "program": "dft", "known_error": "In pure non-magnetic metals, plain r²SCAN missed 22 measured heats of solution by 0.13 eV on average and up to 0.5, 32 changes of volume by 0.6 Å³ and up to 3.8, with transition metals' the worst, and 18 bindings with a vacancy by 0.07 eV and up to 0.2, and all three heats at saturation were 0.3 to 0.7 eV too high."}, "notes": ["One atom of Cr took the place of one of Al in a supercell of 48 atoms that repeats every 9.3 Å, and the atoms were relaxed in the fixed cell."], "caution": "The crystal's structure or ground state is in some doubt; see the notes after the results.", "values": {"replaces": "Al", "heat_of_solution_from_its_element_eV": -0.32, "the_same_with_the_replaced_atom_put_in_its_reference_form_eV": -0.36, "heat_of_solution_at_saturation_eV": null, "change_of_volume_Å3_per_solute_atom": -4.8, "solute_moment_μB": 3.1}, "structure": {"cell": {"a": 2.818, "c": 4.658}, "sites": [["Al", "2c", "1/3", "2/3", 0.25]], "relaxed_in": "r²SCAN", "starting_structure": "a calculated one from the Materials Cloud three-dimensional crystals database, as copied in the data set Massive Atomic Diversity"}, "ground_state": {"method": "r²SCAN", "program": "dft", "energy_above_hull_meV_per_atom": 39, "magnetic_order": "none"}, "notes_on_the_results": {"notes": ["Its heat of solution is −0.32 eV, counted from antiferromagnetic bcc Cr (space group Im-3m), so dissolving it gives off heat. At saturation the heat is 0.48 eV, with a chemical potential, counted from the element at 0 K, of −0.80 eV for Cr, in equilibrium with elemental Al and solid CrAl₃ from the Materials Project. The higher the heat at saturation, the less dissolves. The host lies 39 meV per atom above the reference form of its element. The replaced atom is counted as joining the host itself, but the solute's chemical potential at saturation is the one beside that form, so where a compound sets it, that heat is lower than it would be beside the host. r²SCAN puts the magnetic metal Cr too low in energy beside many of its compounds, so a heat that is counted from it may be some tenths of an eV too high, above all where the solute loses its moment. The heat at saturation isn't settled for this form of the host, and is only for information.", "Relaxing moves the nearest atoms: 12 Al by 0.03 Å inwards. The Cr stays on the site, and as nearest neighbours has 12 Al at 2.78 to 2.81 Å. By the cell's stress and the host's bulk modulus, each atom of Cr would shrink the crystal by 4.8 Å³, or 30% of a mean atom's volume. The Cr has a moment of 3.08 μB. A real solute's may fluctuate or be screened, which this calculation can't show, and its size and heat depend on it. The cell has a net moment of 3.11 μB, along the solute's.", "No site between the atoms was calculated. The cell was relaxed again after the Cr had been pushed 0.3 Å off its place, so that no symmetry could hold it. That gained no more than 0.02 eV. A lower form may still have been missed. Zero-point motion and the entropy of vibrations are left out.", "The remaining notes are on the crystal's structure and ground state.", "Another structure of this formula, a measured one (COD 9012002) in space group Fm-3m, lies 38 meV per atom below the crystal."]}, "run_times": {"this_property": ["Choice of a supercell: 3 s on 16 vCPUs (AMD EPYC).", "r²SCAN single point, 3 runs (2 atoms, 6,048 k-points): 6 s each on 4 vCPUs (AMD EPYC), summing to 18 s.", "r²SCAN single point, 2 runs (48 atoms, spin-polarised): 17 s (3×3×3 k-mesh) and 76 s (252 k-points) on 16 vCPUs (AMD EPYC).", "r²SCAN relaxation in a fixed cell, 4 runs (48 atoms, 3×3×3 k-mesh): from 14 s (5 steps) to 59 s (spin-polarised, 6 steps) on 16 vCPUs (AMD EPYC), summing to 1.9 min.", "Together these used 57 vCPU-minutes.", "Its runs, timed or not, include those on the perfect crystal, but not any shared ones behind its elements' energies and its competing phases."]}}